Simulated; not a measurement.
{"formula": "Ba2MgZn4Ge3", "space_group": "P-4m2", "property": "relaxed structure and formation energy", "method": {"name": "r²SCAN", "program": "dft", "known_error": "On alloys and other crystals with few anions or none in our tests, it missed measured formation enthalpies by 0.05 eV per atom and volumes by 1.5% on average. Its competing phases and elements may have used any of our builds. Put on one zero, their energies agreed within 0.13 meV per atom in nine of ten, but about one magnetic run in fifty ended in another state."}, "notes": ["A learned potential took the relaxation's first steps, and DFT finished it. No distortion of lower symmetry was looked for, except any that an order of spins or orbitals brings, so the crystal may be unstable against one.", "The hull is built from a list of measured and predicted phases of these elements, in the same method. Most of those were relaxed by a learned potential and then loosely by DFT, which in a few left the potential's cell as it was.", "The states at the Fermi level are averaged over about 0.1 eV.", "A label such as Zn1 counts that element's sites, in the structure's order.", "Our list of phases has no other structure of this formula, so none was compared."], "values": {"formation_energy_eV_per_atom": -0.394, "energy_above_hull_meV_per_atom": 62, "cohesive_energy_eV_per_atom": 2.73, "band_gap_eV": 0.0, "states_at_fermi_level_per_eV_per_atom": 0.28, "unenhanced_sommerfeld_coefficient_mJ_per_K2_per_mol_of_atoms": 0.66, "density_g_per_cm3": 5.82, "volume_Å3_per_atom": 22.2, "magnetic_order": "none", "dimensions_of_bonding": 3, "is_polar": false, "nearest_neighbours_Å": {"Zn–Ge": 2.6, "Mg–Zn": 2.72, "Ba–Ge": 3.38}, "neighbours": {"Ba": "6 Ge (4 at 3.38 and 2 at 3.71 Å), 8 Zn (4 at 3.43 and 4 at 3.45 Å) and 2 Mg at 3.71 Å [1 more Ge at 4.01 Å]", "Mg": "4 Zn at 2.72 Å, 4 Ge at 3.16 Å and 4 Ba at 3.71 Å [distorted cuboctahedron]", "Zn1 and Zn2": "4 Ge at 2.64 Å, 4 Zn at 3.16 Å and 4 Ba at 3.43 Å", "Zn3": "3 Ge (1 at 2.60 and 2 at 2.72 Å), 2 Mg at 2.72 Å and 4 Ba at 3.45 Å", "Ge1": "4 Zn at 2.72 Å, 4 Mg at 3.16 Å and 4 Ba at 3.71 Å [distorted cuboctahedron]", "Ge2": "5 Zn (1 at 2.60 and 4 at 2.64 Å) and 4 Ba at 3.38 Å [1 more Ba at 4.01 Å]"}, "lowest_mixture_of_other_formulas": [{"formula": "Ba3Zn2Ge4", "space_group": "C2/m", "share_of_atoms": 0.383, "formation_energy_eV_per_atom": -0.62, "structure_is_from": "Alexandria"}, {"formula": "BaZn13", "space_group": "Fm-3c", "share_of_atoms": 0.28, "formation_energy_eV_per_atom": -0.216, "structure_is_from": "the Materials Project"}, {"formula": "BaMg4Ge3", "space_group": "P4/mmm", "share_of_atoms": 0.2, "formation_energy_eV_per_atom": -0.486, "structure_is_from": "the Materials Project"}, {"formula": "BaZn2Ge2", "space_group": "I4/mmm", "share_of_atoms": 0.138, "formation_energy_eV_per_atom": -0.446, "structure_is_from": "the Materials Project"}], "energy_above_that_mixture_meV_per_atom": 62}, "structure": {"cell": {"a": 4.464, "c": 11.136}, "sites": [["Ba", "2g", 0, 0.5, 0.2656], ["Mg", "1a", 0, 0, 0], ["Zn", "1c", 0.5, 0.5, 0.5], ["Zn", "1d", 0, 0, 0.5], ["Zn", "2g", 0, 0.5, 0.8596], ["Ge", "1b", 0.5, 0.5, 0], ["Ge", "2g", 0, 0.5, 0.6261]], "relaxed_in": "r²SCAN", "before_relaxation": {"source": "a calculated one from the Alexandria database", "space_group": "P-4m2", "cell": {"a": 4.507, "c": 11.243}, "sites": [["Ba", "2g", 0, 0.5, 0.2636], ["Mg", "1a", 0, 0, 0], ["Zn", "1c", 0.5, 0.5, 0.5], ["Zn", "1d", 0, 0, 0.5], ["Zn", "2g", 0, 0.5, 0.8607], ["Ge", "1b", 0.5, 0.5, 0], ["Ge", "2g", 0, 0.5, 0.6265]]}}, "notes_on_the_results": {"notes": ["The formation energy is relative to bcc Ba, hcp Mg, hcp Zn and diamond Ge.", "No lower state came from starting with parallel spins.", "Its electrons could fill whole bands, but these overlap the next by at least 1.10 eV."]}, "run_times": {"relaxation_and_ground_state": ["The learned potential PET-MAD, first guess at the structure, which DFT may not use (10 atoms): 12 s on 4 vCPUs (AMD EPYC).", "r²SCAN single point, 5 runs (10 atoms): from 11 s (144 k-points, light settings) to 22 s (384 k-points) on 4 vCPUs (AMD EPYC), summing to 85 s.", "r²SCAN relaxation (10 atoms, 192 k-points, 5 steps): 12 s on 16 vCPUs (AMD EPYC).", "r²SCAN single point with band energies (10 atoms, 196 k-points, bands at 121 k-points): 15 s on 16 vCPUs (AMD EPYC).", "Together these used 14 vCPU-minutes."]}}